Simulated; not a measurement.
{"formula": "K3Ni(CO3)(PO4)", "space_group": "Pmmn", "property": "phonon spectrum", "method": {"name": "harmonic phonons by finite displacements in r²SCAN+U", "program": "Our DFT code for the forces and phonopy 4.13 for the interpolation, with our own scripts for the force constants and sums", "known_error": "In our tests of r²SCAN, 11 of 136 crystals with a measured structure had an imaginary mode, and in 7 crystals whose lowest mode was at 20i to 73i cm⁻¹, VASP's lay within 9 cm⁻¹ of it."}, "notes": ["Its magnetic state has less symmetry than its space group, as has any distortion that comes with it, which can split modes, and where it makes two kinds of one named point, the softer is listed.", "The LO–TO splitting is from Born charges and ε∞ found by perturbation theory in our DFT code with PBEsol+U, on the crystal as relaxed in PBEsol+U, with a U of 6.2 eV on Ni, so the longitudinal modes and the highest frequency are less sure than the rest.", "The optical frequencies at Γ are without the shift of the longitudinal modes.", "The zone's boundary is listed only where a wave doubles the cell.", "A negative frequency is an imaginary one.", "Wavevectors q are in the reciprocal axes of the conventional cell.", "The remaining notes are on the crystal's structure and ground state.", "In our tests on oxides of divalent Mn or Ni, the gap in r²SCAN with a U was mostly too narrow, by up to 1.8 eV.", "r²SCAN+U can choose the wrong magnetic order, or give one to a crystal that really has none."], "caution": "Some of these results are doubtful; see the notes after them.", "values": {"has_imaginary_modes": null, "highest_frequency_cm-1": 1587, "optical_frequencies_at_gamma_cm-1": [31, 50, 71, 80, 86, 94, 97, 106, 121, 123, 126, 126, 128, 129, 132, 136, 136, 142, 143, 152, 162, 170, 175, 178, 187, 191, 191, 193, 195, 198, 200, 207, 210, 223, 232, 233, 238, 241, 252, 253, 260, 273, 275, 305, 309, 381, 411, 416, 416, 521, 546, 563, 571, 582, 586, 680, 681, 726, 730, 847, 850, 963, 972, 1013, 1016, 1036, 1039, 1046, 1065, 1066, 1098, 1374, 1380, 1496, 1537], "highest_longitudinal_frequency_at_gamma_cm-1": 1584, "frequencies_at_zone_boundary_cm-1": {"q = (0, 0, 1/2)": [-10, 37, 46, 57, 72, 72, 78, 88, 88, 103, 106, 110, 121, 124, 126, 127, 129, 137, 142, 144, 148, 150, 153, 154, 162, 164, 173, 176, 187, 191, 192, 194, 198, 200, 205, 210, 221, 223, 242, 242, 248, 253, 258, 259, 271, 275, 336, 343, 381, 411, 415, 416, 521, 546, 563, 571, 583, 593, 680, 681, 729, 731, 847, 850, 963, 972, 1013, 1016, 1036, 1039, 1046, 1065, 1066, 1145, 1374, 1380, 1496, 1587], "q = (1/2, 0, 0)": [47, 47, 84, 84, 93, 93, 100, 100, 111, 111, 119, 119, 121, 121, 140, 140, 147, 147, 153, 153, 154, 154, 158, 158, 166, 166, 178, 178, 186, 186, 187, 187, 201, 201, 212, 212, 231, 231, 234, 234, 251, 251, 257, 257, 283, 283, 301, 301, 402, 402, 408, 408, 534, 534, 575, 575, 584, 584, 686, 686, 726, 726, 848, 848, 966, 966, 1011, 1011, 1040, 1040, 1064, 1064, 1103, 1103, 1408, 1408, 1504, 1504], "q = (1/2, 0, 1/2)": [48, 48, 86, 86, 93, 93, 94, 94, 108, 108, 118, 118, 119, 119, 140, 140, 146, 146, 147, 147, 153, 153, 166, 166, 169, 169, 174, 174, 186, 186, 190, 190, 200, 200, 215, 215, 228, 228, 233, 233, 255, 255, 258, 258, 282, 282, 300, 300, 402, 402, 407, 407, 534, 534, 574, 574, 585, 585, 686, 686, 726, 726, 848, 848, 966, 966, 1011, 1011, 1041, 1041, 1064, 1064, 1100, 1100, 1405, 1405, 1507, 1507], "q = (0, 1/2, 0)": [50, 50, 65, 65, 72, 72, 76, 76, 106, 106, 115, 115, 126, 126, 128, 128, 131, 131, 137, 137, 147, 147, 163, 163, 171, 171, 177, 177, 182, 182, 196, 196, 205, 205, 206, 206, 223, 223, 237, 237, 259, 259, 266, 266, 274, 274, 315, 315, 398, 398, 413, 413, 541, 541, 567, 567, 586, 586, 680, 680, 727, 727, 850, 850, 965, 965, 1024, 1024, 1041, 1041, 1065, 1065, 1089, 1089, 1377, 1377, 1512, 1512], "q = (0, 1/2, 1/2)": [52, 52, 68, 68, 80, 80, 94, 94, 105, 105, 109, 109, 116, 116, 134, 134, 134, 134, 136, 136, 154, 154, 166, 166, 168, 168, 173, 173, 177, 177, 186, 186, 194, 194, 203, 203, 232, 232, 240, 240, 252, 252, 270, 270, 272, 272, 328, 328, 398, 398, 411, 411, 540, 540, 567, 567, 587, 587, 680, 680, 727, 727, 850, 850, 965, 965, 1018, 1018, 1041, 1041, 1065, 1065, 1094, 1094, 1377, 1377, 1518, 1518], "q = (1/2, 1/2, 0)": [59, 59, 98, 98, 100, 100, 110, 110, 117, 117, 122, 122, 130, 130, 137, 137, 142, 142, 154, 154, 156, 156, 163, 164, 169, 170, 171, 171, 179, 180, 185, 185, 198, 198, 202, 202, 227, 227, 230, 230, 251, 251, 266, 266, 283, 283, 309, 309, 406, 406, 408, 408, 531, 531, 579, 579, 583, 583, 685, 685, 725, 725, 849, 849, 964, 964, 1012, 1012, 1038, 1038, 1064, 1064, 1106, 1106, 1405, 1405, 1499, 1499], "q = (1/2, 1/2, 1/2)": [60, 60, 97, 97, 105, 105, 107, 107, 116, 116, 118, 118, 129, 129, 129, 129, 142, 142, 144, 144, 162, 162, 163, 163, 167, 167, 177, 177, 181, 181, 185, 185, 209, 209, 212, 212, 222, 222, 232, 232, 250, 250, 259, 259, 282, 282, 307, 307, 406, 406, 408, 408, 531, 531, 579, 579, 583, 583, 685, 685, 725, 725, 849, 849, 964, 964, 1012, 1012, 1038, 1038, 1064, 1064, 1103, 1103, 1405, 1405, 1501, 1501]}, "dispersion_cm-1": {"(ζ, 0, 0)": {"ζ = 0": [0, 0, 0, 31, 50, 71, 82, 86, 94, 97, 106, 121, 123, 126, 127, 128, 129, 132, 136, 136, 142, 143, 152, 162, 170, 175, 183, 187, 191, 191, 195, 198, 200, 207, 210, 212, 223, 232, 233, 238, 252, 253, 254, 260, 275, 305, 306, 309, 381, 411, 416, 416, 521, 546, 571, 571, 582, 586, 680, 681, 726, 730, 847, 850, 963, 972, 1013, 1016, 1039, 1046, 1065, 1066, 1086, 1098, 1380, 1412, 1496, 1537], "ζ = 1/4*": [38, 43, 52, 53, 87, 91, 95, 107, 108, 112, 115, 115, 118, 120, 127, 132, 132, 133, 136, 144, 145, 147, 154, 163, 168, 173, 179, 182, 187, 191, 193, 196, 203, 207, 210, 210, 222, 233, 233, 234, 246, 255, 259, 259, 278, 293, 302, 308, 389, 409, 411, 412, 525, 542, 573, 574, 581, 586, 683, 684, 726, 728, 847, 849, 963, 970, 1012, 1014, 1036, 1047, 1065, 1065, 1096, 1098, 1391, 1413, 1496, 1524], "ζ = 1/2": [47, 47, 84, 84, 93, 93, 100, 100, 111, 111, 119, 119, 121, 121, 140, 140, 147, 147, 153, 153, 154, 154, 158, 158, 166, 166, 178, 178, 186, 186, 187, 187, 201, 201, 212, 212, 231, 231, 234, 234, 251, 251, 257, 257, 283, 283, 301, 301, 402, 402, 408, 408, 534, 534, 575, 575, 584, 584, 686, 686, 726, 726, 848, 848, 966, 966, 1011, 1011, 1040, 1040, 1064, 1064, 1103, 1103, 1408, 1408, 1504, 1504]}, "(0, ζ, 0)": {"ζ = 0": [0, 0, 0, 31, 61, 71, 81, 86, 94, 97, 116, 121, 123, 126, 126, 128, 129, 132, 136, 136, 142, 147, 152, 162, 170, 175, 178, 187, 191, 193, 195, 198, 200, 207, 210, 220, 223, 233, 237, 238, 241, 252, 253, 273, 275, 302, 305, 309, 381, 411, 416, 416, 529, 546, 563, 571, 582, 586, 680, 681, 726, 730, 849, 850, 963, 972, 1016, 1036, 1039, 1046, 1065, 1066, 1069, 1098, 1374, 1380, 1496, 1537], "ζ = 1/12*": [-4, 13, 22, 34, 62, 71, 80, 88, 93, 97, 114, 121, 122, 127, 127, 128, 129, 132, 136, 137, 141, 148, 152, 162, 170, 174, 178, 186, 190, 193, 195, 197, 200, 206, 210, 219, 224, 230, 238, 241, 241, 248, 258, 273, 275, 298, 306, 311, 382, 410, 415, 416, 530, 546, 563, 570, 582, 586, 680, 681, 726, 730, 849, 850, 963, 971, 1017, 1036, 1038, 1046, 1065, 1066, 1070, 1098, 1374, 1380, 1497, 1536], "ζ = 1/4*": [19, 37, 47, 56, 69, 71, 79, 87, 99, 101, 105, 121, 121, 127, 129, 130, 130, 132, 133, 140, 149, 150, 156, 160, 169, 173, 177, 183, 184, 192, 193, 199, 199, 203, 209, 213, 226, 230, 231, 240, 247, 252, 265, 273, 274, 284, 309, 316, 387, 407, 414, 415, 533, 545, 564, 569, 584, 587, 680, 681, 726, 729, 850, 850, 963, 970, 1019, 1032, 1038, 1045, 1065, 1065, 1078, 1095, 1375, 1379, 1500, 1529], "ζ = 1/2": [50, 50, 65, 65, 72, 72, 76, 76, 106, 106, 115, 115, 126, 126, 128, 128, 131, 131, 137, 137, 147, 147, 163, 163, 171, 171, 177, 177, 182, 182, 196, 196, 205, 205, 206, 206, 223, 223, 237, 237, 259, 259, 266, 266, 274, 274, 315, 315, 398, 398, 413, 413, 541, 541, 567, 567, 586, 586, 680, 680, 727, 727, 850, 850, 965, 965, 1024, 1024, 1041, 1041, 1065, 1065, 1089, 1089, 1377, 1377, 1512, 1512]}, "(0, 0, ζ)": {"ζ = 0": [0, 0, 0, 31, 50, 71, 81, 86, 94, 97, 106, 121, 123, 126, 126, 128, 129, 132, 136, 136, 143, 152, 155, 162, 170, 175, 178, 187, 191, 191, 193, 198, 200, 204, 207, 210, 223, 232, 233, 238, 241, 253, 253, 260, 273, 275, 309, 360, 381, 411, 416, 416, 521, 546, 563, 571, 582, 594, 680, 681, 729, 730, 847, 850, 963, 972, 1013, 1016, 1036, 1039, 1046, 1065, 1066, 1143, 1374, 1380, 1496, 1584], "ζ = 1/4*": [-9, 29, 35, 53, 54, 72, 78, 80, 92, 102, 104, 115, 121, 123, 128, 129, 130, 136, 140, 141, 142, 151, 153, 163, 171, 171, 171, 177, 188, 191, 191, 196, 200, 202, 206, 210, 223, 225, 238, 242, 244, 253, 256, 260, 271, 275, 319, 355, 381, 411, 415, 417, 521, 546, 563, 571, 582, 594, 680, 681, 729, 731, 847, 850, 963, 972, 1013, 1016, 1036, 1039, 1046, 1065, 1066, 1144, 1374, 1380, 1496, 1586], "ζ = 3/8*": [-10, 36, 41, 56, 73, 74, 77, 78, 89, 103, 105, 111, 121, 124, 127, 129, 129, 137, 142, 143, 147, 150, 150, 159, 164, 166, 172, 176, 187, 191, 191, 197, 197, 200, 206, 210, 222, 223, 241, 242, 247, 253, 258, 260, 271, 275, 329, 349, 381, 411, 415, 417, 521, 546, 563, 571, 583, 593, 680, 681, 729, 731, 847, 850, 963, 972, 1013, 1016, 1036, 1039, 1046, 1065, 1066, 1144, 1374, 1380, 1496, 1587], "ζ = 1/2": [-10, 37, 46, 57, 72, 72, 78, 88, 88, 103, 106, 110, 121, 124, 126, 127, 129, 137, 142, 144, 148, 150, 153, 154, 162, 164, 173, 176, 187, 191, 192, 194, 198, 200, 205, 210, 221, 223, 242, 242, 248, 253, 258, 259, 271, 275, 336, 343, 381, 411, 415, 416, 521, 546, 563, 571, 583, 593, 680, 681, 729, 731, 847, 850, 963, 972, 1013, 1016, 1036, 1039, 1046, 1065, 1066, 1145, 1374, 1380, 1496, 1587]}}, "density_of_states": {"bin_width_cm-1": 100, "percent_of_modes": [9, 34, 16, 3, 4, 8, 3, 3, 3, 3, 9, 1, 0, 2, 2, 2], "percent_imaginary": "<0.1"}, "mean_frequency_cm-1": null, "zero_point_energy_meV_per_atom": null, "vibrational_entropy_J_per_K_mol_atoms": null, "isochoric_heat_capacity_J_per_K_mol_atoms": null}, "structure": {"origin_choice": 2, "cell": {"a": 5.568, "b": 6.727, "c": 9.433}, "sites": [["K", "2a", 0.25, 0.25, 0.0685], ["K", "4e", 0.25, 0.5107, 0.7011], ["Ni", "2b", 0.25, 0.75, 0.3451], ["C", "2b", 0.25, 0.75, 0.0815], ["P", "2a", 0.25, 0.25, 0.4184], ["O", "2b", 0.25, 0.75, 0.9464], ["O", "4e", 0.25, 0.0645, 0.3217], ["O", "4f", 0.0229, 0.25, 0.5114], ["O", "4f", 0.552, 0.25, 0.8457]], "relaxed_in": "r²SCAN+U (U = 2.4 eV on Ni)", "starting_structure": "a calculated one from the Alexandria database"}, "ground_state": {"method": "r²SCAN+U", "program": "our DFT code", "energy_above_hull_meV_per_atom": 0, "magnetic_order": "antiferromagnetic"}, "notes_on_the_results": {"notes": ["The force constants are from frozen waves at 8 distinct wavevectors, on a superlattice that is at least 11 Å across. One more wave was calculated, where the interpolation was imaginary.", "It isn't settled whether any mode is imaginary. The lowest calculated mode is 10i cm⁻¹ at q = (0, 0, 1/3). That mode's stiffness is within the calculation's noise of zero. It has 36% of its kinetic energy on K, 34% on O and 20% on Ni, and moves the atoms mostly along b.", "The sums over the modes don't count as values, since they need every mode to be real, which is in doubt. With every imaginary mode taken as a real one of the same size, the sums over the zone give a mean frequency of 434 cm⁻¹, a zero-point energy of 80.7 meV per atom, and at 298 K an entropy of 21.8 and a heat capacity of 17.7 J/(K·mol of atoms). The lowest gap in the spectrum runs from 360 to 381 cm⁻¹.", "The forces are those of its calculated antiferromagnetic order at 0 K.", "The dispersion's lines are in the reciprocal axes of the conventional cell, and run from Γ up to the wave that doubles the primitive cell. A point with * is interpolated, which is least sure for the lowest branches, and can make a real mode imaginary. At ζ = 0 the longitudinal modes have their shift for that direction. The moments make some equivalent directions unlike. Each line is only one of those, and its indices don't say which. Here the interpolation may well make the lowest modes too soft."]}, "run_times": {"this_property": ["Our DFT code, r²SCAN+U single point, 234 runs (spin-polarised): from 12 s (52 atoms, 16 k-points) to 7.0 min (156 atoms, 9 k-points) on 16 vCPUs, summing to 4.9 h.", "Our DFT code, PBEsol+U single point, 2 runs (52 atoms, spin-polarised): 10 s (16 k-points) and 47 s (60 k-points) on 16 vCPUs (Intel Xeon).", "Our DFT code, PBEsol+U relaxation (52 atoms, 16 k-points, spin-polarised, 5 steps): 29 s on 16 vCPUs (Intel Xeon).", "Our DFT code, PBEsol+U single point with band energies, 2 runs (52 atoms, 60 k-points, spin-polarised): 39 s (bands at 43 k-points) and 1.7 min (bands at 90 k-points) on 16 vCPUs.", "Our DFT code, PBEsol+U DFPT permittivity and Born charges with their ground state (52 atoms, 16 k-points, further k-points of its own for the field's response, spin-polarised): 68 s on 16 vCPUs (AMD EPYC).", "phonopy, phonon spectrum and thermal properties from given force constants (26 atoms): 9 s on 4 vCPUs (AMD EPYC).", "phonopy, phonon density of states from given force constants (26 atoms): 4 s on 4 vCPUs (AMD EPYC).", "phonopy, phonon dispersion from given force constants (26 atoms): 2 s on 4 vCPUs (AMD EPYC).", "Together these used 79 vCPU-hours."]}}